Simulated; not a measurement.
{"formula": "Sr2MnPdO6", "space_group": "R-3", "property": "refractive index and optical absorption", "method": {"name": "r²SCAN+U by independent particles, moved to HSE06's gap, without excitons, local fields, phonons or spin–orbit coupling", "program": "dft", "known_error": "We have no test on magnets, and in our tests on 54 other crystals with direct gaps over 1.2 eV, it missed the refractive index measured below the gap by 3% on average."}, "notes": ["HSE06 can hold up moments and open a false gap in a compound that is really a metal, as many with one d electron or a mixed valence are.", "The onsets share the error of HSE06's gap. In our tests on 44 magnetic insulators of 3d metals, HSE06 missed the measured gap, mostly an edge of absorption, by 0.7 eV on average, and was usually too wide.", "Coordinates of k are in the reciprocal axes of the conventional cell.", "The remaining notes are on the crystal's structure and ground state.", "In our tests on oxides, the gap in r²SCAN with a U missed measured ones by 0.5 eV on average, and was about as often too wide as too narrow.", "r²SCAN+U can choose the wrong magnetic order, or give one to a crystal that really has none."], "caution": "Some of these results are doubtful; see the notes after them.", "structure": {"cell": {"a": 5.54, "c": 13.202}, "sites": [["Sr", "6c", 0, 0, 0.2501], ["Mn", "3a", 0, 0, 0], ["Pd", "3b", 0, 0, 0.5], ["O", "18f", 0.0092, 0.4493, 0.7482]], "relaxed_in": "r²SCAN+U (U = 1.7 eV on Mn)", "starting_structure": "a calculated one from the Alexandria database"}, "values": {"refractive_index_at_long_wavelengths": 3.66, "electronic_permittivity": 13.4, "refractive_index_at_589_nm": 3.13, "refractive_index_at_589_nm_by_polarisation": {"across c": 3.1, "along c": 3.2}, "birefringence_at_long_wavelengths": 0.076, "birefringence_at_589_nm": 0.103, "abbe_number": null, "onset_of_direct_absorption_at_1_per_μm_eV": 1.08, "onset_above_band_gap_eV": 0.16, "onset_of_direct_absorption_at_10_per_μm_eV": 1.12, "direct_absorption_at_589_nm_per_μm": 50, "efficiency_of_an_ideal_solar_cell_0.5_μm_thick_by_direct_absorption_percent": 25.7}, "ground_state": {"method": "r²SCAN+U", "program": "dft", "energy_above_hull_meV_per_atom": 64, "magnetic_order": "ferromagnetic"}, "notes_on_the_results": {"notes": ["Every transition is moved up by 0.73 eV, which makes the least direct gap 1.08 eV, as in HSE06. The band gap in HSE06 is 0.92 eV, and without a phonon or the flip of a spin nothing is absorbed between the two.", "The transition across r²SCAN+U's least direct gap, at a point near k = (0.09, 0.33, 0.79), is weak: its Kane energy 2|p|²/m is 0.24 eV, as a mean over polarisations (0.37 across c and 0.00 along c). No transition at that point up to 3.0 eV higher has a mean Kane energy of 1 eV. But absorption is strong just above that gap, so the transition across the least direct gap doesn't describe the edge.", "Up to 8 eV, the mean ε₂, smoothed by 0.1 eV, has peaks of 17 at 1.9 eV and 8.4 at 4.6 eV.", "Light of 589 nm lies above the direct gap, so the index there is the real part of a complex one, which we haven't tested and which can change fast with the wavelength. The mean index doesn't rise from 656 nm to 486, where it is 3.85 and 2.60, so it has no Abbe number.", "Sunlight (AM1.5G) offers 52.1 mA/cm² above the band gap of 0.92 eV, of which a film 500 nm thick on a mirror, with no reflection at its front, absorbs 44.5 by direct transitions. With only the radiative loss of a perfect absorber with that gap, a film's efficiency would be 25.7%. That is as uncertain as the absorption near the edge.", "The shift exceeds the gap that it corrects, so the strength of the absorption near the edge is uncertain. Where that absorption is strong, the index is uncertain too, even at long wavelengths. In a magnet one shift for all transitions is crude, and those within an ion's own shell, which colour many such crystals, are missing."]}, "run_times": {"this_property": ["HSE06 single point with band energies, 2 runs (10 atoms, 4×4×4 k-mesh, bands at 3 k-points, spin-polarised): 35 s each on 16 vCPUs (AMD EPYC).", "PBEsol+U single point, 6 runs (10 atoms, 3×3×3 k-mesh, spin-polarised): 4 to 9 s each on 4 vCPUs (AMD EPYC), summing to 41 s.", "PBEsol+U search for the lowest filling of the orbitals (10 atoms, 3×3×3 k-mesh, spin-polarised, light settings): 4 s on 4 vCPUs (AMD EPYC).", "r²SCAN+U single point with independent-particle optics (10 atoms, 400 k-points, 94 bands, k·p interpolation between the k-points, spin-polarised): 41 s on 16 vCPUs (AMD EPYC).", "r²SCAN+U single point with independent-particle optics (10 atoms, 400 k-points, 1 k-point for the optics, 32 empty bands, spin-polarised): 22 s on 16 vCPUs (AMD EPYC).", "Together these used 38 vCPU-minutes."]}}